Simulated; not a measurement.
{"formula": "SrBi2O6", "space_group": "P6_3/mcm", "property": "large polarons", "method": {"name": "r²SCAN, by Fröhlich's model and Feynman's solution of it, from the band masses, the Born charges and the vibrations at Γ", "program": "dft", "known_error": "In our tests on six simple semiconductors and halides, the electrons' coupling lay within 20% of the value that follows from measurements in five (listed by Devreese, arXiv:cond-mat/0004497) and was half of it in CuCl (whose measured phonon we took from memory), and holes, edges of d or f bands and compounds of Pb, Bi or Po weren't tested."}, "notes": ["Spin–orbit coupling is left out. Where an edge is made of the levels of Bi, other than s levels, it can change that carrier's mass severalfold, and the other values change with the mass.", "Masses are in electron masses, at the polar phonons' energy from each band edge, and α is the Fröhlich coupling. The model leaves out short-range forces, which can trap a carrier whatever its α.", "The remaining notes are on the crystal's structure and ground state.", "The gap in r²SCAN is typically 20 to 30% too narrow, by our tests."], "caution": "The crystal's structure or ground state is in some doubt; see the notes after the results.", "structure": {"cell": {"a": 5.547, "c": 10.947}, "sites": [["Sr", "2a", 0, 0, 0.25], ["Bi", "4d", "1/3", "2/3", 0], ["O", "12k", 0.3694, 0, 0.1068]], "relaxed_in": "r²SCAN", "starting_structure": "a guess, made by putting other elements into another crystal's structure, and relaxing or resizing it with learned potentials"}, "values": {"electron_frohlich_coupling": 1.77, "electron_polaron_binding_meV": 92, "electron_polaron_mass_m_e": 0.62, "hole_frohlich_coupling": 3.74, "hole_polaron_binding_meV": 205, "hole_polaron_mass_m_e": 5.6, "mean_longitudinal_polar_phonon_meV": 51}, "ground_state": {"method": "r²SCAN", "program": "dft", "energy_above_hull_meV_per_atom": 31, "magnetic_order": "none"}, "notes_on_the_results": {"notes": ["ε∞ is 3.98 and ε₀ is 10.5, and 1/ε∞ − 1/ε₀, as a mean over directions, is 0.157. The longitudinal polar modes that screen most lie between 19 and 73 meV. One mean stands for them only roughly.", "Electrons, at Γ: the conductivity mass is 0.45, and α uses ⟨√m⟩² = 0.45. Summed over the polar modes, α is 1.77, and with a mean phonon of 51 meV the length √(ħ/2mω) is 13.0 Å. The polaron is bound by 92.1 meV, and its mass is 0.62.", "Holes, at K: the conductivity mass is 1.9, and α uses ⟨√m⟩² = 2.1. Summed over the polar modes, α is 3.74, and with a mean phonon of 52 meV the length √(ħ/2mω) is 5.9 Å. The polaron is bound by 205 meV, and its mass is 5.6. With the band's anisotropy, the coupling is taken to add to the polaron's mass as α = 4.40 would in a round band. By direction and band, the masses run from about 1.0 to 3.3 or more, so one mass stands for them only roughly. So heavy a carrier, with so short a length, may really be a small polaron, which this model doesn't describe.", "The remaining notes are on the crystal's structure and ground state.", "Another structure of this formula, a measured one (COD 1544910) in space group P-31m, lies 10 meV per atom below the crystal."]}, "run_times": {"this_property": ["r²SCAN DFPT Γ-point phonons, permittivity and Born charges with their ground state (18 atoms, 75 k-points, further k-points of its own for the field's response): 33 s on 16 vCPUs (AMD EPYC).", "r²SCAN single point with band energies, 2 runs (18 atoms, 48 k-points): 5 s (bands at 42 k-points) and 5 s (bands at 57 k-points) on 16 vCPUs (AMD EPYC).", "r²SCAN single point with band energies (18 atoms, 48 k-points, bands at 1 k-point): 5 s on 4 vCPUs (AMD EPYC).", "Together these used 12 vCPU-minutes."]}}